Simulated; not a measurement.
{"formula": "CsB9H14", "space_group": "P-1", "property": "elastic stiffness", "method": {"name": "r²SCAN, from the stresses under strains of about 1% with the atoms relaxed, at 0 K", "program": "dft", "known_error": "In our tests of r²SCAN on semiconductors and insulators without moments, the bulk modulus was typically 6% from the measured one (167 crystals), and the shear modulus 4%, mostly too high (57)."}, "notes": ["The constants are the independent ones, in Voigt's notation, with x along a and y in the plane of a and b.", "The first three moduli are a polycrystal's, as Hill's means of Reuss's and Voigt's bounds, and they give the sound speeds and the Debye temperature. The hydrostatic bulk modulus is a single crystal's, in the limit of zero pressure. The minimum conductivity is Cahill's estimate of what vibrations alone would carry in the same solid fully disordered, at high temperature, and isn't the crystal's.", "An elastically stable crystal can still have unstable vibrations.", "The remaining notes are on the crystal's structure and ground state.", "The gap in r²SCAN is typically 20 to 30% too narrow, by our tests."], "caution": "Some of these results are doubtful; see the notes after them.", "structure": {"cell": {"a": 5.712, "b": 8.793, "c": 9.81, "alpha": 87.49, "beta": 83.44, "gamma": 81.67}, "sites": [["Cs", "2i", 0.0881, 0.2812, 0.2849], ["B", "2i", 0.1123, 0.1408, 0.7716], ["B", "2i", 0.139, 0.3151, 0.8522], ["B", "2i", 0.177, 0.3044, 0.6692], ["B", "2i", 0.2567, 0.1296, 0.9186], ["B", "2i", 0.2837, 0.1141, 0.6152], ["B", "2i", 0.3504, 0.9953, 0.7702], ["B", "2i", 0.3822, 0.3849, 0.7528], ["B", "2i", 0.4063, 0.296, 0.9178], ["B", "2i", 0.466, 0.2753, 0.5812], ["H", "2i", 0.0308, 0.6054, 0.0945], ["H", "2i", 0.0344, 0.3855, 0.6085], ["H", "2i", 0.079, 0.9007, 0.2208], ["H", "2i", 0.18, 0.0815, 0.0273], ["H", "2i", 0.1987, 0.0683, 0.5218], ["H", "2i", 0.2951, 0.8683, 0.7857], ["H", "2i", 0.3378, 0.7326, 0.3824], ["H", "2i", 0.4171, 0.5154, 0.7405], ["H", "2i", 0.4299, 0.6882, 0.183], ["H", "2i", 0.4506, 0.3592, 0.0142], ["H", "2i", 0.4403, 0.0029, 0.2319], ["H", "2i", 0.4612, 0.3362, 0.4698], ["H", "2i", 0.482, 0.1474, 0.9281], ["H", "2i", 0.4918, 0.8812, 0.4193]], "relaxed_in": "r²SCAN", "starting_structure": "a calculated one from the Materials Project"}, "values": {"bulk_modulus_GPa": 8.8, "shear_modulus_GPa": 3.6, "young_modulus_GPa": 9.5, "poisson_ratio": 0.32, "elastically_stable": true, "elastic_constants_GPa": {"C11": 12.7, "C12": 6.1, "C13": 3.5, "C22": 16.4, "C23": 10.1, "C33": 16.9, "C44": 6.9, "C55": 2.5, "C66": 5.2, "C14": 0.3, "C15": 2.4, "C16": 0.3, "C24": 1.4, "C25": -0.7, "C26": -3.1, "C34": -1.7, "C35": 0.0, "C36": -0.9, "C45": -0.5, "C46": -0.7, "C56": -0.7}, "density_g_per_cm3": 1.68, "hydrostatic_bulk_modulus_GPa": 8.0, "bulk_modulus_bounds_GPa": [8.0, 9.5], "shear_modulus_bounds_GPa": [2.5, 4.7], "universal_anisotropy_index": 4.4, "bulk_over_shear_modulus": 2.44, "young_moduli_along_x_y_z_GPa": [6.1, 5.5, 9.3], "linear_compressibilities_along_x_y_z_per_TPa": [84.0, -1.81, 42.3], "longitudinal_sound_speed_km_per_s": 2.85, "transverse_sound_speed_km_per_s": 1.47, "mean_sound_speed_km_per_s": 1.64, "debye_temperature_K": 226, "minimum_lattice_thermal_conductivity_W_per_m_K": 0.69}, "ground_state": {"method": "r²SCAN", "program": "dft", "energy_above_hull_meV_per_atom": 71, "magnetic_order": "none"}, "notes_on_the_results": {"notes": ["The crystal is so anisotropic that its polycrystal's shear modulus, and what follows from that, is only a rough guide."]}, "run_times": {"this_property": ["r²SCAN relaxation in a fixed cell for the elastic constants, 13 runs (48 atoms, 40 k-points): from 14 s (4 steps) to 44 s (10 steps) on 16 vCPUs (AMD EPYC), summing to 6.1 min."]}}